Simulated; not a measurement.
{"formula": "AcSbOS2", "space_group": "P4/nmm", "property": "relaxed structure and formation energy", "method": {"name": "r²SCAN+rVV10", "program": "dft", "known_error": "On layered crystals in our tests, it missed measured formation enthalpies by 0.08 eV per atom and volumes by 1.9% on average."}, "notes": ["A learned potential took the relaxation's first steps, and DFT finished it. No distortion of lower symmetry was looked for, except any that an order of spins or orbitals brings, so the crystal may be unstable against one.", "The values with spin–orbit coupling rest on a further run, with no atom moved. All the others leave it out.", "The hull is built from a list of measured and predicted phases of these elements, in the same method. Most of those were relaxed by a learned potential and then loosely by DFT, which in a few left the potential's cell as it was.", "A label such as S1 counts that element's sites, in the structure's order.", "Our list of phases has no other structure of this formula, so none was compared.", "Actinium has no stable isotope, so this crystal is radioactive."], "caution": "Some of these results are doubtful; see the notes after them.", "values": {"formation_energy_eV_per_atom": -1.885, "energy_above_hull_meV_per_atom": 16, "cohesive_energy_eV_per_atom": 5.01, "band_gap_eV": 0.43, "gap_is_direct": true, "least_direct_gap_eV": 0.43, "density_g_per_cm3": 6.2, "volume_Å3_per_atom": 22.97, "magnetic_order": "none", "formation_energy_with_spin_orbit_eV_per_atom": -1.879, "band_gap_with_spin_orbit_eV": 0.34, "least_direct_gap_with_spin_orbit_eV": 0.34, "dimensions_of_bonding": 2, "is_polar": false, "nearest_neighbours_Å": {"Sb–S": 2.38, "Ac–O": 2.44}, "neighbours": {"Ac": "4 O at 2.44 Å and 4 S at 3.22 Å [1 more S at 3.97 Å]", "Sb": "6 S (1 at 2.38, 4 at 2.88 and 1 at 3.40 Å)", "O": "4 Ac at 2.44 Å", "S1": "5 Sb (4 at 2.88 and 1 at 3.40 Å)", "S2": "1 Sb at 2.38 Å and 4 Ac at 3.22 Å"}, "shortest_distances_of_other_pairs_Å": {"Ac–Ac": 3.94}, "lowest_mixture_of_other_formulas": [{"formula": "Sb2S3", "space_group": "Pnma", "share_of_atoms": 0.333, "formation_energy_eV_per_atom": -0.319, "structure_is_from": "the Materials Project"}, {"formula": "Ac2OS2", "space_group": "P2_1/c", "share_of_atoms": 0.333, "formation_energy_eV_per_atom": -3.021, "structure_is_by_analogy": true}, {"formula": "AcSbO2S", "space_group": "Cmcm", "share_of_atoms": 0.333, "formation_energy_eV_per_atom": -2.364, "structure_is_from": "Alexandria"}], "energy_above_that_mixture_meV_per_atom": 16}, "structure": {"origin_choice": 2, "cell": {"a": 4.066, "c": 13.899}, "sites": [["Ac", "2c", 0.25, 0.25, 0.0972], ["Sb", "2c", 0.25, 0.25, 0.6279], ["O", "2a", 0.75, 0.25, 0], ["S", "2c", 0.25, 0.25, 0.383], ["S", "2c", 0.25, 0.25, 0.7988]], "relaxed_in": "r²SCAN+rVV10", "before_relaxation": {"source": "a calculated one from the Alexandria database", "space_group": "P4/nmm", "origin_choice": 2, "cell": {"a": 4.085, "c": 14.147}, "sites": [["Ac", "2c", 0.25, 0.25, 0.0958], ["Sb", "2c", 0.25, 0.25, 0.6282], ["O", "2a", 0.75, 0.25, 0], ["S", "2c", 0.25, 0.25, 0.3874], ["S", "2c", 0.25, 0.25, 0.7986]]}}, "notes_on_the_results": {"notes": ["With a gap as narrow as this crystal's, r²SCAN+rVV10 can put the wrong valley lowest, as it does in Ge.", "Through its 4 O and 4 S, Ac shares faces with 4 Ac, edges with 4 Ac, and corners with 4 Ac and 4 Sb. Through its 6 S, Sb shares edges with 8 Sb, and corners with 4 Ac and 4 Sb (Sb–S–Sb 174°).", "The strongest bonds, judged by their lengths, form layers, and the shortest contact between those is Sb–S at 3.40 Å.", "The formation energy is relative to fcc Ac, rhombohedral Sb, O₂ molecules and orthorhombic S₈.", "The relaxed crystal is itself among the listed phases, one from Alexandria.", "No moments survive from a start with parallel spins.", "The band gap is direct, at a point near k = (0.48, 0, 0). Here k is in the reciprocal axes of the conventional cell.", "Spin–orbit coupling changes the gap by at most a third, and on average narrows the direct gaps by under a third of the least one, so the bands are taken not to be inverted by it.", "In r²SCAN+rVV10, a gap as narrow as this crystal's is often half the real one, or less."]}, "run_times": {"relaxation_and_ground_state": ["The learned potential PET-MAD, first guess at the structure, which DFT may not use (10 atoms): 13 s on 4 vCPUs (Intel Xeon).", "r²SCAN+rVV10 single point, 2 runs (10 atoms): 17 s (50 k-points) and 52 s (36 k-points, spin-polarised) on 4 vCPUs (Intel Xeon).", "r²SCAN+rVV10 relaxation (10 atoms, 100 k-points, 12 steps): 3.5 min on 4 vCPUs (Intel Xeon).", "r²SCAN+rVV10 relaxation (10 atoms, 243 k-points, 6 steps): 37 s on 16 vCPUs (Intel Xeon).", "r²SCAN+rVV10 single point with band energies, 2 runs (10 atoms, 128 k-points): 15 s (bands at 70 k-points) and 17 s (bands at 80 k-points) on 16 vCPUs (Intel Xeon).", "r²SCAN+rVV10 single point with band energies, 3 runs (10 atoms, 128 k-points): from 27 s (bands at 1 k-point) to 33 s (bands at 30 k-points) on 4 vCPUs (Intel Xeon), summing to 90 s.", "r²SCAN+rVV10+SOC single point with band energies, 2 runs (10 atoms, 50 k-points): 34 s (bands at 11 k-points) and 3.8 min (with a search for the band edges over many further k-points) on 16 vCPUs (Intel Xeon).", "Together these used 1.9 vCPU-hours."]}}